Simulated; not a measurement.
{"formula": "AgCr2PaO8", "space_group": "I-4m2", "property": "relaxed structure and formation energy", "method": {"name": "r²SCAN", "program": "dft", "known_error": "On compounds of Pa to Cm in our tests, with or without rVV10, it missed over 50 measured formation enthalpies by 0.07 to 0.08 eV per atom and 147 volumes by 2.2% on average. Its competing phases and elements may have used any of our builds. Put on one zero, their energies agreed within 0.13 meV per atom in nine of ten, but about one magnetic run in fifty ended in another state."}, "notes": ["A learned potential took the relaxation's first steps, and DFT finished it. No distortion of lower symmetry was looked for, except any that an order of spins or orbitals brings, so the crystal may be unstable against one.", "The values with spin–orbit coupling rest on a further run, with no atom moved and the spins started along c. All the others leave it out. With Pa to Cm we haven't tested the coupling's effect on the formation energy against measurement, and it can differ much between functionals and between programs.", "The hull is built from a list of measured and predicted phases of these elements, in the same method. Most of those were relaxed by a learned potential and then loosely by DFT, which in a few left the potential's cell as it was.", "In our tests the cohesive energies of 22 transition metals missed by 0.4 eV per atom on average, and a compound carries its elements' errors in proportion.", "In our tests the cohesive energies of Th to Cm missed by up to 1 eV per atom.", "A label such as Cr1 counts that element's sites, in the structure's order.", "Our list of phases has no other structure of this formula, so none was compared.", "Few compounds of Pa have been made, so a missing competing phase is likelier than usual.", "Protactinium has no stable isotope, so this crystal is radioactive.", "r²SCAN can choose the wrong magnetic order, or give one to a crystal that really has none."], "caution": "Some of these results are doubtful; see the notes after them.", "structure": {"cell": {"a": 7.041, "c": 6.436}, "sites": [["Ag", "2a", 0, 0, 0], ["Cr", "2b", 0, 0, 0.5], ["Cr", "2c", 0, 0.5, 0.25], ["Pa", "2d", 0, 0.5, 0.75], ["O", "8i", 0.2064, 0, 0.3455], ["O", "8i", 0.3198, 0, 0.9132]], "relaxed_in": "r²SCAN", "before_relaxation": {"source": "a calculated one from the Alexandria database", "space_group": "I-4m2", "cell": {"a": 7.141, "c": 6.506}, "sites": [["Ag", "2a", 0, 0, 0], ["Cr", "2b", 0, 0, 0.5], ["Cr", "2c", 0, 0.5, 0.25], ["Pa", "2d", 0, 0.5, 0.75], ["O", "8i", 0.2096, 0, 0.3445], ["O", "8i", 0.32, 0, 0.9143]]}}, "values": {"formation_energy_eV_per_atom": -2.223, "energy_above_hull_meV_per_atom": 83, "cohesive_energy_eV_per_atom": 5.47, "band_gap_eV": 0.51, "gap_is_direct": false, "least_direct_gap_eV": 0.75, "density_g_per_cm3": 5.94, "volume_Å3_per_atom": 13.29, "magnetic_order": "ferromagnetic", "kind_of_order_is_decided_in_this_method": false, "net_moment_μB_per_formula_unit": 2.0, "formation_energy_with_spin_orbit_eV_per_atom": -2.231, "band_gap_with_spin_orbit_eV": 0.51, "dimensions_of_bonding": 3, "is_polar": false, "nearest_neighbours_Å": {"Cr–O": 1.65, "Pa–O": 2.16, "Ag–O": 2.32}, "neighbours": {"Ag": "8 O (4 at 2.32 and 4 at 2.66 Å) [distorted AgO₈ triangular dodecahedron]", "Cr1": "4 O at 1.76 Å [CrO₄ tetrahedron]", "Cr2": "4 O at 1.65 Å [CrO₄ tetrahedron, angles 101 to 114°]", "Pa": "8 O (4 at 2.16 and 4 at 2.51 Å) [distorted PaO₈ triangular dodecahedron]", "O1": "1 Cr at 1.76 Å, 1 Pa at 2.16 Å and 1 Ag at 2.66 Å", "O2": "1 Cr at 1.65 Å, 1 Ag at 2.32 Å and 1 Pa at 2.51 Å"}, "shortest_distances_of_other_pairs_Å": {"Ag–Cr": 3.22, "Cr–Pa": 3.22, "Ag–Pa": 3.87, "Cr–Cr": 3.87}, "lowest_mixture_of_other_formulas": [{"formula": "AgCr3O8", "space_group": "C2/m", "share_of_atoms": 0.5, "formation_energy_eV_per_atom": -1.752, "structure_is_from": "the Materials Project"}, {"formula": "Pa2O5", "space_group": "R-3m", "share_of_atoms": 0.292, "formation_energy_eV_per_atom": -3.848, "structure_is_from": "our own calculations"}, {"formula": "Ag2CrO4", "space_group": "Pnma", "share_of_atoms": 0.146, "formation_energy_eV_per_atom": -1.17, "structure_is_from": "the Materials Project"}, {"formula": "CrO2", "space_group": "P4_2/mnm", "share_of_atoms": 0.062, "formation_energy_eV_per_atom": -2.185, "structure_is_from": "the Materials Project"}], "energy_above_that_mixture_meV_per_atom": 83}, "notes_on_the_results": {"notes": ["Another state ties with parallel spins, which are shown by convention.", "The lowest orders that were compared lie within 1 meV per magnetic atom of each other, so in this method the crystal would order only below about 10 K, if at all, unless other pairs of spins couple more strongly.", "Through its 8 O, Ag shares edges with 2 Cr and 4 Pa, and corners with 4 Cr. Through its 4 O, Cr1 shares edges with 2 Ag, and corners with 4 Pa. Through its 4 O, Cr2 shares edges with 2 Pa, and corners with 4 Ag. Through its 8 O, Pa shares edges with 4 Ag and 2 Cr, and corners with 4 Cr.", "The formation energy is relative to fcc Ag, antiferromagnetic bcc Cr, tetragonal Pa and O₂ molecules.", "The magnetic order is undecided, since the lowest states are too close to rank with confidence.", "The gap depends on the order: in r²SCAN and on the same k-points, another state, with opposed spins and no net moment, has a gap that is 0.29 eV wider.", "The band gap is indirect, from the zone-boundary point k = (1, 0, 0) to Γ. Both edges of the gap belong to the majority spin. The least direct gap within one spin lies at the zone-boundary point k = (1, 0, 0). Here k is in the reciprocal axes of the conventional cell.", "Without a U, the gap in r²SCAN of a compound with moments on an open d shell can be several times too narrow."]}, "run_times": {"relaxation_and_ground_state": ["The learned potential PET-OMat, first guess at the structure, which DFT may not use (12 atoms): 8 s on 4 vCPUs (Intel Xeon).", "r²SCAN single point, 9 runs: from 9 s (12 atoms, 72 k-points, light settings) to 50 s (12 atoms, 256 k-points, spin-polarised) on 4 vCPUs (Intel Xeon), summing to 3.7 min.", "r²SCAN single point, 3 runs (spin-polarised): from 12 s (48 atoms, 3×3×3 k-mesh, light settings) to 17 s (24 atoms, 128 k-points) on 16 vCPUs (AMD EPYC), summing to 42 s.", "r²SCAN relaxation (12 atoms, 5×5×5 k-mesh, spin-polarised, 6 steps): 14 s on 16 vCPUs (Intel Xeon).", "r²SCAN single point with band energies, 2 runs (12 atoms, 256 k-points, spin-polarised): 16 s (bands at 95 k-points) and 31 s (bands at 33 k-points) on 16 vCPUs.", "r²SCAN single point with band energies, 2 runs (12 atoms, spin-polarised): 27 s (72 k-points, bands at 12 k-points) and 40 s (256 k-points, bands at 16 k-points) on 4 vCPUs (Intel Xeon).", "r²SCAN+SOC single point with band energies (12 atoms, 72 k-points, bands at 12 k-points): 10 s on 16 vCPUs (AMD EPYC).", "Together these used 50 vCPU-minutes."]}}